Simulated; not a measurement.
{"formula": "SrCa2Br6", "space_group": "C2/m", "property": "Bader charges", "method": {"name": "r²SCAN+rVV10, with Bader's analysis of the density", "program": "our DFT code", "known_error": "In our tests on over 100 crystals, our DFT code's and VASP's mean charges of an element differed by 0.01 e in the median, and by about 0.3 e at most, in perchlorates, where our DFT code's match a calculation with all the electrons."}, "notes": ["A Bader charge is not an oxidation state: in a salt it's usually smaller, and in an alloy it also counts how the atoms share the space.", "Our own script averages the atoms' charges, and gives any maximum of the density on a bond between two like atoms of a non-metal or metalloid to those atoms.", "The remaining notes are on the crystal's structure and ground state.", "The gap of a halide in r²SCAN+rVV10 is typically 25 to 35% too narrow, by our tests."], "values": {"mean_charges_e": {"Sr": 1.58, "Ca": 1.57, "Br": -0.79}, "mean_basin_volumes_Å3": {"Sr": 19.3, "Ca": 13.9, "Br": 41.8}}, "structure": {"cell": {"a": 17.518, "b": 4.342, "c": 7.985, "beta": 95.13}, "sites": [["Sr", "2a", 0, 0, 0], ["Ca", "4i", 0.3318, 0, 0.6597], ["Br", "4i", 0.1724, 0, 0.0985], ["Br", "4i", 0.167, 0, 0.5847], ["Br", "4i", 0.4964, 0, 0.7364]], "relaxed_in": "r²SCAN+rVV10", "starting_structure": "a calculated one from the Alexandria database"}, "ground_state": {"method": "r²SCAN+rVV10", "program": "our DFT code", "energy_above_hull_meV_per_atom": 25, "magnetic_order": "none"}, "run_times": {"this_property": ["Our DFT code, r²SCAN+rVV10 single point with Bader charges (9 atoms, 150 k-points): 11 s on 16 vCPUs (Intel Xeon)."]}}